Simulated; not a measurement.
{"formula": "LiPbYCl6", "space_group": "P-31c", "property": "electric field gradients and quadrupole couplings", "method": {"name": "r²SCAN+rVV10", "program": "dft", "known_error": "In our tests on 74 crystals, 83 quadrupole couplings of various elements lay typically 10% from the measured ones, and within 25% four times in five, though small ones can be far off."}, "notes": ["The gradients are for atoms at rest. Vzz is the tensor's principal value of largest size. A coupling is the size of eQVzz/h, for the isotope's tabulated quadrupole moment Q (Stone, IAEA, INDC(NDS)-0833, 2021).", "Spin–orbit coupling is left out, which can move the gradients at and beside Pb. In our tests it moved some heavy elements' by next to nothing, and Bi's in Bi₂Se₃ by over half.", "We haven't compared a gradient at Pb with measurement, so the known error doesn't cover it.", "The remaining notes are on the crystal's structure and ground state.", "The gap of a halide in r²SCAN+rVV10 is typically 25 to 35% too narrow, by our tests.", "With spin–orbit coupling a gap in r²SCAN+rVV10 is usually too narrow, so it needn't be nearer the real one than the gap without."], "structure": {"cell": {"a": 6.656, "c": 12.399}, "sites": [["Li", "2c", "1/3", "2/3", 0.25], ["Pb", "2b", 0, 0, 0], ["Y", "2d", "2/3", "1/3", 0.25], ["Cl", "12i", 0.0091, 0.3633, 0.1313]], "relaxed_in": "r²SCAN+rVV10", "starting_structure": "a calculated one from the Alexandria database"}, "values": {"sites": {"Li": {"Vzz_1e21_V_per_m2": -0.015, "asymmetry": 0.0, "isotope": "7Li", "quadrupole_coupling_size_MHz": 0.015, "highest_NQR_line_MHz": 0.007}, "Pb": {"Vzz_1e21_V_per_m2": -0.45, "asymmetry": 0.0}, "Y": {"Vzz_1e21_V_per_m2": 0.98, "asymmetry": 0.0}, "Cl": {"Vzz_1e21_V_per_m2": 5.83, "asymmetry": 0.78, "Vzz_axis": "at 61° to its shortest bond (to Li)", "isotope": "35Cl", "quadrupole_coupling_size_MHz": 11.5, "highest_NQR_line_MHz": 6.32}}}, "ground_state": {"method": "r²SCAN+rVV10", "program": "dft", "energy_above_hull_meV_per_atom": 24, "magnetic_order": "none"}, "notes_on_the_results": {"notes": ["By Löwdin's projections, Cl's p orbital along the axis of Vzz holds 1.76 electrons, and the two across it 1.88 each on average. These counts move charge from anions to cations, so they compare only between sites with like neighbours, and to about 0.03 electron. In our tests an imbalance of under 0.2 electron followed the gradient poorly."]}, "run_times": {"this_property": ["r²SCAN+rVV10 single point with electric field gradients (18 atoms, 108 k-points): 17 s on 16 vCPUs (Intel Xeon).", "r²SCAN+rVV10 single point (18 atoms, 108 k-points): 15 s on 16 vCPUs (Intel Xeon).", "Together these used 8.5 vCPU-minutes."]}}